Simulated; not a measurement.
{"title": "NH₂* → NH₂(g), at a surface Si atom on otherwise H-covered 4H-SiC(11-20)", "sort": "desorption of a radical", "process": "epitaxy on 4H-SiC from the vapour, or its doping, pretreatment or contamination", "equation": "NH₂* → NH₂(g)", "surface": "H-covered 4H-SiC(11-20): the unreconstructed a-plane. Each dangling bond bears H, except at the reacting site. The site is two bonded surface atoms (Si and C), of which the first bears NH₂ and the second H. The step takes place at the first of those two atoms. In the equation, * marks a group on the surface.", "series": [{"series": "desorption of a radical, as the reaction changes (crystal: 4H-SiC; face: (11-20); cover of the other sites: H; other atom's group: H; at a surface Si atom)", "what_changes": "the reaction", "here": "NH₂* → NH₂(g)"}, {"series": "desorption of a radical, as the face changes (reaction: NH₂* → NH₂(g); crystal: 4H-SiC; cover of the other sites: H; other atom's group: H)", "what_changes": "the face", "here": "(11-20), at a surface Si atom"}], "method": {"slab": "The slab has 5 atomic layers, and was built at the bulk's r²SCAN+rVV10 lattice constants. Its lowest layer is held, as is the underside's ending of H. The top's reconstruction and cover were chosen, and weren't tested against others. For this record DFT relaxed all but the 32 held atoms of the slab's 114 (Si₄₀C₄₀H₃₃N), in a periodic cell of 10.65 by 10.07 Å at 90° (1.07 nm²) that is 22.5 Å high.", "dft": "Plane-wave PAW DFT in our DFT code, with a cutoff of 510 eV (around which the plane waves fade out), a 2×2 mesh of k-points shifted from Γ by 0.5 and 0.5 of a step, Gaussian smearing of 0.02 eV and a dipole correction. Each gas is one molecule in a box, at the same cutoff. Structures were converged on r²SCAN+rVV10's own forces, to 0.03 eV/Å unless a doubt says otherwise, by our optimiser, in which a learned potential only chooses the next point. Each energy is then a single point with a search for lower electronic states, magnetic ones included. The values in HSE06-D3(BJ), rev-vdW-DF2, RPBE and ωB97M-V are such single points on r²SCAN+rVV10's structures, and not those methods' own minima or saddles. RPBE has no dispersion term, so can put a state that dispersion binds, as it does a large adsorbed molecule, far too high.", "search": "Where a state's sites or forms were searched, that was done with the potential PET-MAD (PET-MAD-S 1.6, learned from r²SCAN without spin), with D3(BJ) added. DFT relaxed the lowest few, and its lowest is given, passing over any that were seen to have split or swapped atoms. A lower form may exist."}, "known_errors": ["Too few measurements were found to check this sort of step. Against the measured barrier to methyl's desorption from GaAs(001), whose face and coverage needn't be ours, r²SCAN+rVV10 was 0.37 eV too low (19% of its size). On the same structures the error was 0.26 eV (13%) in HSE06-D3(BJ), 0.36 eV (18%) in rev-vdW-DF2, 0.74 eV (38%) in RPBE.", "On our structures, mostly of non-metals, VASP's single points repeated 133 of r²SCAN+rVV10's barriers to 0.008 eV on average (1% of their mean size), and 159 reaction energies to 0.012 eV (1%). A finer k-mesh moved such values by under 0.01 eV on average (under 1%), and by 0.17 eV at most.", "Energies are electronic ones, extrapolated to no smearing, with no zero-point, thermal or entropy terms and no spin–orbit coupling. They hold for this slab and coverage, and the slab's size wasn't varied for this case."], "values": [{"quantity": "desorption energy", "definition": "The energy that it takes to break the Si–N bond and carry the radical to the gas, with the surface relaxed before and after. No path between the two was calculated.", "eV": {"r²SCAN+rVV10": 4.46, "HSE06-D3(BJ)": 4.61, "rev-vdW-DF2": 4.52, "RPBE": 3.91, "ωB97M-V": 4.86}, "agreement": "The slab's 4 methods with dispersion agree on the sign, and span 0.40 eV, or 9% of r²SCAN+rVV10's value. RPBE, without dispersion, has the same sign as r²SCAN+rVV10."}], "states": {"about": "All of these are r²SCAN+rVV10's, unless a key names another method. An atom's number is its place in the cell, and a bonded neighbour is any atom within about 1.3 times the sum of the covalent radii, which at a saddle can be a mere contact. Atoms' moments are Hirshfeld's. A slab's gap and edges are those of the whole thin slab at its k-points, surface states and underside included, so they aren't the material's own. Those points omit Γ, so they can overstate even the slab's gap, and serve only to compare states. Where a molecule has no bound empty level, its LUMO is a state of its box. The dipole is the whole cell's, and is positive where its positive end is on top.", "each": [{"state": "the surface before", "formula": "Si₄₀C₄₀H₃₃N", "forms_relaxed_by_dft": 2, "bonded_neighbours_Å": {"Si9": "N112 1.73, C8 1.86, C11 1.87, C23 1.90", "N112": "H114 1.01, H113 1.01, Si9 1.73"}, "bader_charges_e": {"Si9": 3.01, "N112": -1.56}, "gap_eV": {"r²SCAN+rVV10": 3.94, "HSE06-D3(BJ)": 4.52}, "band_edges_from_the_vacuum_eV": {"r²SCAN+rVV10": {"highest_filled": -5.33, "lowest_empty": -1.39}, "HSE06-D3(BJ)": {"highest_filled": -5.73, "lowest_empty": -1.21}}, "dipole_e_Å": 0.15, "positions_Å": "C8 6.20 4.39 13.31; Si9 4.46 5.07 13.38; C11 4.46 6.93 13.31; C23 3.56 4.41 11.85; N112 3.78 4.63 14.91; H113 4.21 3.91 15.47; H114 3.36 5.34 15.49"}, {"state": "the surface after", "formula": "Si₄₀C₄₀H₃₁", "forms_relaxed_by_dft": 2, "bonded_neighbours_Å": {"Si9": "C8 1.87, C11 1.88, C23 1.88"}, "bader_charges_e": {"Si9": 2.15}, "moments_muB": {"cell": 1.0, "Si9": 0.6}, "gap_eV": {"r²SCAN+rVV10": 1.9, "HSE06-D3(BJ)": 2.34}, "band_edges_from_the_vacuum_eV": {"r²SCAN+rVV10": {"highest_filled": -4.56, "lowest_empty": -2.66}, "HSE06-D3(BJ)": {"highest_filled": -4.84, "lowest_empty": -2.5}}, "dipole_e_Å": -0.01, "positions_Å": "C8 6.19 4.38 13.32; Si9 4.44 5.05 13.33; C11 4.45 6.93 13.32; C23 3.55 4.40 11.81"}, {"state": "NH₂ in the gas", "formula": "NH₂", "bonded_neighbours_Å": {"N1": "H3 1.03, H2 1.03"}, "bader_charges_e": {"N1": -0.67}, "moments_muB": {"molecule": 1.0, "N1": 0.9}, "homo_lumo_gap_eV": {"r²SCAN+rVV10": 3.94, "HSE06-D3(BJ)": 5.17}}]}, "run_times": ["relaxations with the learned potential PET-MAD and D3(BJ), 2 runs (111 to 114 atoms): 22 to 66 s each on 8 vCPUs (Intel Xeon).", "r²SCAN+rVV10 relaxation in our DFT code, with the learned potential PET-MAD choosing the steps, 4 runs (111 to 114 atoms): 63 to 171 s each on 16 vCPUs (AMD EPYC, Intel Xeon 6975P-C).", "r²SCAN+rVV10 single point in our DFT code, with a search for lower electronic states, 4 runs (111 to 114 atoms): 60 to 97 s each on 16 vCPUs (AMD EPYC, Intel Xeon).", "rev-vdW-DF2 single point in our DFT code, with a search for lower electronic states, 2 runs (111 to 114 atoms): 35 to 48 s each on 16 vCPUs (AMD EPYC).", "RPBE single point in our DFT code, with a search for lower electronic states, 2 runs (111 to 114 atoms): 42 to 70 s each on 16 vCPUs (AMD EPYC, Intel Xeon).", "HSE06-D3(BJ) single point in our DFT code, with a search for lower electronic states, 2 runs (111 to 114 atoms): 213 to 582 s each on 16 vCPUs (AMD EPYC, Intel Xeon).", "ωB97M-V single point in our DFT code, with a search for lower electronic states, 2 runs (111 to 114 atoms): 819 to 1,421 s each on 16 vCPUs (AMD EPYC, Intel Xeon).", "r²SCAN+rVV10 relaxation of a molecule in our DFT code, with the learned potential PET-MAD choosing the steps (3 atoms): 79 s on 8 vCPUs (Intel Xeon).", "r²SCAN+rVV10 single point of a molecule in our DFT code, with a search for lower electronic states (3 atoms): 37 s on 8 vCPUs (Intel Xeon).", "rev-vdW-DF2 single point of a molecule in our DFT code, with a search for lower electronic states (3 atoms): 15 s on 8 vCPUs (AMD EPYC).", "RPBE single point of a molecule in our DFT code, with a search for lower electronic states (3 atoms): 31 s on 8 vCPUs (Intel Xeon).", "HSE06-D3(BJ) single point of a molecule in our DFT code, with a search for lower electronic states (3 atoms): 20 s on 8 vCPUs (Intel Xeon).", "ωB97M-V single point of a molecule in our DFT code, with a search for lower electronic states (3 atoms): 83 s on 8 vCPUs (Intel Xeon)."]}